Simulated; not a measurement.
{"formula": "TiVZn2", "space_group": "P4/mmm", "property": "altermagnetism and spin splitting", "method": {"name": "r²SCAN", "program": "dft", "known_error": "Its classing of a given order agreed with a second analysis for all 137 antiferromagnets in our tests, so it is as sure as the calculated order and structure."}, "notes": ["The remaining notes are on the crystal's structure and ground state.", "r²SCAN can give a metal moments that are too large, or that the real one lacks, and can choose the wrong order."], "caution": "The crystal's structure or ground state is in some doubt; see the notes after the results.", "structure": {"cell": {"a": 3.829, "c": 3.969}, "sites": [["Ti", "1a", 0, 0, 0], ["V", "1c", 0.5, 0.5, 0], ["Zn", "2e", 0, 0.5, 0.5]], "relaxed_in": "r²SCAN", "starting_structure": "a calculated one from the Alexandria database"}, "values": {"is_altermagnet": false, "largest_spin_moment_within_a_sphere_μB": 1.6}, "ground_state": {"method": "r²SCAN", "program": "dft", "energy_above_hull_meV_per_atom": 60, "magnetic_order": "antiferromagnetic"}, "notes_on_the_results": {"notes": ["In the calculated order, spins are opposed in all of the V–V pairs at 3.83 Å and in all at 3.97 Å. The real crystal's pattern can be another.", "It isn't an altermagnet, since a translation takes one spin's atoms to the other's, which makes the two spins' bands the same at every k-point. None of the orders that were searched is one.", "The remaining notes are on the crystal's structure and ground state.", "In its magnetic order, a distortion strains the crystal by up to 1.0%, which is averaged out in the structure that is given."]}}